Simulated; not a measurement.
{"formula": "LaPd2As2", "space_group": "I4/mmm", "property": "sound speeds, the Debye temperature, and rough estimates of the thermal conductivity", "method": {"name": "Christoffel's equation for sound, starting from the crystal as relaxed in LAK", "program": "VASP 6.6.1", "run_in": "LAK", "by_quantity": ["Debye temperature, longitudinal speed of sound, transverse speed of sound: LAK, from the elastic constants"], "in_general": "The elastic constants, from strained cells in the ground state's own method, give the speeds and the Debye temperature. Cahill's model gives the conductivity of a glass, and Slack's formula a rough one for the crystal, with no scattering calculated and the anharmonicity guessed from Poisson's ratio. In our test on 51 measured crystals, with r²SCAN's elastic constants, Slack's was typically off by a factor of 2.6, either way. The ground state's own program gives the stresses. Our own scripts fit the elastic constants to them, and apply the published formulas."}, "values": {"longitudinal_sound_speed_of_a_polycrystal_in_km/s": 4.3, "shear_sound_speed_of_a_polycrystal_in_km/s": 2.2, "Debye_mean_of_the_sound_speeds_in_km/s": 2.46, "highest_sound_speed_in_any_direction_in_km/s": 4.48, "lowest_sound_speed_in_any_direction_in_km/s": 1.83, "acoustic_impedance_of_a_polycrystal_in_MRayl": 34.9, "Debye_temperature_from_the_elastic_constants_in_K": 267, "least_lattice_thermal_conductivity_at_300_K_by_Cahill's_model_in_W/(m_K)": 0.61, "lattice_thermal_conductivity_at_300_K_by_Slack's_formula_in_W/(m_K)": null}, "structure": {"cell": {"a": 4.381, "c": 10.683}, "sites": [["La", "2a", 0, 0, 0], ["Pd", "4d", 0, 0.5, 0.25], ["As", "4e", 0, 0, 0.3822]], "relaxed_in": "LAK", "starting_structure": "a calculated one from the Materials Project"}, "notes_on_the_results": {"notes": ["Sound, from the elastic constants by VASP's LAK: in a polycrystal 4.30 km/s lengthwise and 2.20 in shear, from a bulk modulus of 97.6 GPa, a shear modulus of 39.3 GPa and a density of 8.12 g/cm³. Its acoustic impedance is 34.9 MRayl.", "The three waves' speeds in km/s are 4.31, 2.46 and 2.01 along a; 4.11, 2.46 and 2.46 along c. Over all directions they range from 1.83 to 4.48.", "Debye temperature: 267 K, from a mean speed of 2.46 km/s, which is over the single crystal's directions and weights the slowest waves most.", "Cahill's model gives 0.61 W/(m K) at 300 K for the conductivity that its lattice would have as a glass, which is roughly the least that it could have.", "In LAK it is a metal, whose electrons carry and scatter heat, so Slack's estimate is left out."]}, "run_times": {"this_calculation": ["The learned potential PET-OMat, finite-difference Hessian to precondition DFT's relaxation, 4 runs (5 atoms): 9 to 10 s each on 4 vCPUs (AMD EPYC), summing to 37 s.", "VASP, LAK relaxation in a fixed cell for the elastic constants, 4 runs (5 atoms, 16×16×16 k-mesh): from 9.9 min (3 steps) to 2.4 h (9 steps) on 32 vCPUs, summing to 5.0 h.", "Together these used 160 vCPU-hours."]}}